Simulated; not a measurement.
{"formula": "Nd3TaO7", "space_group": "Cmcm", "property": "elastic stiffness", "method": {"name": "r²SCAN, from the stresses under strains of about 1% with the atoms relaxed, at 0 K", "program": "our DFT code", "known_error": "In our tests of r²SCAN on semiconductors and insulators without moments, the bulk modulus was typically 6% from the measured one (167 crystals), and the shear modulus 4%, mostly too high (57)."}, "notes": ["The constants are the independent ones, in Voigt's notation, with x along a and y in the plane of a and b.", "The first three moduli are a polycrystal's, as Hill's means of Reuss's and Voigt's bounds, and they give the sound speeds and the Debye temperature. The hydrostatic bulk modulus is a single crystal's, in the limit of zero pressure. The minimum conductivity is Cahill's estimate of what vibrations alone would carry in the same solid fully disordered, at high temperature, and isn't the crystal's.", "An elastically stable crystal can still have unstable vibrations.", "With 4f held in the core, any softening from those electrons' order or their response to a strain is left out. In our tests on 19 such crystals of trivalent lanthanides, eight of them elements, the bulk modulus was typically 4% from the measured one.", "The values leave out spin–orbit coupling.", "The remaining notes are on the crystal's structure and ground state.", "Nd is calculated as trivalent, with its 4f electrons held in the core, so their moment and levels are left out. Its PAW file is pslibrary's, regenerated with an added f projector that was set by agreement with VASP.", "The gap in r²SCAN is usually too narrow, but the 4f levels that are left out, above all Pr's and Tb's, can really lie inside a wide gap, and make the real one narrower still.", "The ground state's values with spin–orbit coupling are our DFT code's without it, plus the changes that VASP finds in r²SCAN, since our DFT code can't add it with our PAW files that hold 4f electrons in the core."], "caution": "The crystal's structure or ground state is in some doubt; see the notes after the results.", "structure": {"cell": {"a": 10.979, "b": 7.499, "c": 7.671}, "sites": [["Nd", "4a", 0, 0, 0], ["Nd", "8g", 0.2262, 0.2969, 0.25], ["Ta", "4b", 0, 0.5, 0], ["O", "4c", 0, 0.4307, 0.25], ["O", "8g", 0.131, 0.0235, 0.25], ["O", "16h", 0.1259, 0.3133, 0.5351]], "relaxed_in": "r²SCAN", "starting_structure": "a calculated one from the Materials Project"}, "values": {"bulk_modulus_GPa": 141, "shear_modulus_GPa": 82.3, "young_modulus_GPa": 207, "poisson_ratio": 0.26, "elastically_stable": true, "elastic_constants_GPa": {"C11": 282, "C12": 97.6, "C13": 125, "C22": 195, "C23": 53.5, "C33": 286, "C44": 72.3, "C55": 108, "C66": 78.4}, "density_g_per_cm3": 7.63, "hydrostatic_bulk_modulus_GPa": 136, "bulk_modulus_bounds_GPa": [136, 146], "shear_modulus_bounds_GPa": [80.4, 84.2], "universal_anisotropy_index": 0.31, "bulk_over_shear_modulus": 1.71, "young_moduli_along_x_y_z_GPa": [198, 161, 230], "linear_compressibilities_along_x_y_z_per_TPa": [1.2, 3.91, 2.25], "longitudinal_sound_speed_km_per_s": 5.73, "transverse_sound_speed_km_per_s": 3.28, "mean_sound_speed_km_per_s": 3.65, "debye_temperature_K": 447, "minimum_lattice_thermal_conductivity_W_per_m_K": 1.2}, "ground_state": {"method": "r²SCAN", "program": "our DFT code", "energy_above_hull_meV_per_atom": 7, "magnetic_order_without_4f_moments": "none"}, "notes_on_the_results": {"notes": ["The remaining notes are on the crystal's structure and ground state.", "The crystal lies 7 meV per atom above another structure of this formula, in space group Pnma."]}, "run_times": {"this_property": ["Our DFT code, r²SCAN relaxation in a fixed cell for the elastic constants, 7 runs (22 atoms, 60 k-points): from 14 s (2 steps) to 25 s (5 steps) on 16 vCPUs, summing to 2.3 min."]}}